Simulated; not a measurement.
{"material": "Fd-3m TiW(111) [bcc (111)] on P4/mmm PdHg(110)", "family": "joints between two conductors", "design": {"substrate": "PdHg", "film": "TiW", "fit": 1}, "method": "One abrupt interface between two stoichiometric slabs in vacuum, at 0 K, with the film strained to the substrate. Indices are on the axes of each space group's standard setting. Each crystal was relaxed beforehand in r²SCAN+rVV10 in VASP. The learned potential PET-MAD ranked its faces and endings, and with D3 chose the arrangement, and but for magnetic metals and some other magnets set the film's thinning and inner displacements and each slab's far face, which DFT holds as they are. r²SCAN+rVV10 in our DFT code (PAW, 480 eV, dipole correction) relaxed up to 6 Å on each side of the interface, and the same atoms of each slab alone, for up to three pairs of endings. The values are those of the pair with the highest work of separation less the cost of its two cuts, which is the potential's less what the bare slabs gain in DFT.", "check_against_measurements": {"summary": "The works were compared with published values for 30 pairs. The 6 pairs of solid elements, whose values rest on estimated surface energies, were 0.27 J/m² off (root mean square), but the 24 of a metal on a carbide, nitride or boride, mostly measured as liquid drops and then raised by 28% (the median by which the solid metals' calculated surface energies exceed their liquids' measured surface tensions), were 1.3 J/m² too high on average, and their differences hardly beat predicting none (1.15 against 1.26 J/m²). The work functions of 41 faces, nearly all of elements, were 0.31 eV off, and 0.11 eV too low on average. Works between other compounds, and the distance, are unchecked. About a fifth of the library was added after this comparison: most of its magnets, ordered alloys and semimetals, every crystal of over 24 atoms, and those with Pr, Nd or a noble gas.", "properties": {"work of separation": {"bar": "missed, with an error in a change of 1.18 J/m², against a bar of 0.45 and 1.44 for predicting no change", "least_change_taken_as_resolved": "1.45 J/m²"}, "contact potential": {"bar": "missed, with an error in a change of 0.41 eV, against a bar of 0.30 and 0.82 for predicting no change", "least_change_taken_as_resolved": "0.45 eV"}}}, "warnings": ["Under this face, TiW's ordered cell has planes with unlike shares of Ti and W, where a random alloy's are alike. So its bare levels and the values belong to this ordering and ending, and needn't be the alloy's.", "TiW is a small ordered cell, which stands for a crystal whose mixed atoms are usually disordered.", "Nothing tests how far the two crystals would react in time, or whether this interface could be grown. Other faces, endings or oxygen contents can give very different values."], "caution": "Some of these results are doubtful; see the notes after them.", "substrate": {"formula": "PdHg", "space_group": "P4/mmm", "lattice_lengths_A": [3.03, 3.03, 3.791], "face": "(110)", "cells_in_the_ending": 1, "outer_planes_before_relaxing": "PdHg, PdHg at 2.1 Å", "on_the_relaxed_bare_face": "each element's outermost atom lies at a depth of 0.0 Å for Hg and 0.4 Å for Pd", "bare_work_function_eV": 4.54}, "film": {"formula": "TiW", "space_group": "Fd-3m", "lattice_lengths_A": [6.341, 6.341, 6.341], "face": "(111)", "cells_in_the_ending": 1, "outer_planes_before_relaxing": "Ti, W at 0.9 Å, W at 1.8 Å, Ti at 2.7 Å", "on_the_relaxed_bare_face": "each element's outermost atom lies at a depth of 0.0 Å for Ti and 1.0 Å for W", "note": "The lattice lengths are the unstrained crystal's, and the bare levels the strained film's.", "bare_work_function_eV": 3.31}, "fit": "2 cells of TiW(111) on 2 of PdHg(110), with [10-1] along [1-10], in 32.5 Å² and 56 atoms; the film is strained by −2.4% and −4.4% in the plane and +3.8% along its normal", "values": {"work_of_separation_J_per_m2": 3.3, "shortest_distance_across_A": 2.57, "contact_potential_eV": -1.24}, "standard_errors": {}, "definitions": {"work_of_separation_J_per_m2": "The energy to part the interface into two relaxed slabs, with the film still strained.", "shortest_distance_across_A": "The shortest distance between an atom of the substrate and one of the film.", "contact_potential_eV": "The film's work function less the substrate's, on the bare faces that join."}, "search": ["the learned potential PET-MAD, with D3's dispersion, relaxed 30 placings of 3 pairs of endings, and has a work of separation of 3.44 J/m² for this one", "PdHg ends, before relaxing and in one cell of its face, in PdHg, PdHg at 2.1 Å", "TiW ends, before relaxing and in one cell of its face, in Ti, W at 0.9 Å, W at 1.8 Å, Ti at 2.7 Å", "PdHg's (110) is (100) on the fcc-like axes that are often used for it", "TiW's indices are on its ordered cell's axes, and its (111) is the (111) face of its parent bcc"], "other_endings": ["in the same DFT with TiW ending in Ti, Ti at 0.9 Å, W at 1.8 Å, W at 2.7 Å, which ranks 0.33 J/m² behind: contact potential −1.16 eV and work of separation 3.39 J/m², with a bare work function of 3.39 eV for TiW and Ti–Pd nearest across (its joined cell's furthest atom, of Hg, moved 1.46 Å; less sure, for a rearranged joined cell)", "in the same DFT with TiW ending in W, W at 0.9 Å, Ti at 1.8 Å, Ti at 2.7 Å, which ranks 0.63 J/m² behind: contact potential −0.24 eV and work of separation 3.10 J/m², with a bare work function of 4.30 eV for TiW and Ti–Pd nearest across (its joined cell's furthest atom, of Pd, moved 1.72 Å; less sure, for a rearranged joined cell and the start of a reaction or of mixing)"], "bonding": "shortest distance across 2.57 Å (W–Pd, the film's atom first); contacts within 1.17 times their covalent radii and 0.7 Å of both atoms' shortest: W–Pd 15.4 per nm² at 2.57–3.09 Å, Ti–Pd 18.5 per nm² at 2.66–3.08 Å, Ti–Hg 12.3 per nm² at 2.88–2.98 Å, W–Hg 3.1 per nm² at 3.09 Å", "structure": {"cell_A": [[0.0, 4.285, 0.0], [-7.581, 0.0, 0.0], [0.0, 0.0, 40.32]], "symbols": "Pd Hg Pd Hg Pd Hg Pd Hg Pd Hg Pd Hg Pd Hg Pd Hg Pd Hg Pd Hg Pd Hg Pd Hg Ti W W Ti Ti W W Ti Ti W W Ti Ti W W Ti Ti W W Ti Ti W W Ti Ti W W Ti Ti W W Ti", "substrate_atoms": 24, "positions_from_the_learned_potential_A": [[-3.8, 2.14, 7.06], [-1.9, 4.28, 6.71], [-3.8, 0.0, 9.04], [-1.9, 2.14, 9.06], [-3.79, 2.14, 11.18], [-1.9, 4.28, 11.17], [-3.84, 4.28, 13.26], [-1.81, 2.14, 13.27], [-3.73, 2.14, 15.17], [-1.99, 4.28, 15.41], [-5.84, 0.01, 18.84], [-2.27, 2.15, 17.75], [-0.01, 2.14, 7.06], [-5.69, 4.28, 6.71], [-0.0, 0.0, 9.04], [-5.69, 2.14, 9.06], [-0.0, 2.14, 11.18], [-5.69, 4.28, 11.17], [-7.57, 4.28, 13.35], [-5.77, 2.14, 13.35], [-0.05, 2.15, 15.71], [-5.8, 0.0, 15.6], [-0.62, 0.01, 17.7], [-5.1, 2.15, 17.43], [-3.38, 0.01, 33.61], [-2.11, 2.15, 32.57], [-0.84, 0.01, 31.83], [-3.36, 0.01, 30.82], [-2.09, 2.15, 29.85], [-0.83, 0.01, 28.91], [-3.35, 0.01, 27.98], [-2.09, 2.15, 27.02], [-0.83, 0.01, 26.07], [-3.35, 0.01, 25.12], [-2.09, 2.15, 24.18], [-0.82, 0.01, 23.25], [-3.34, 0.01, 22.23], [-2.09, 2.15, 21.29], [-0.81, 0.01, 20.5], [-7.32, 2.15, 19.26], [-7.17, 2.15, 33.61], [-5.9, 0.01, 32.57], [-4.63, 2.15, 31.83], [-7.15, 2.15, 30.82], [-5.88, 0.01, 29.85], [-4.62, 2.15, 28.91], [-7.14, 2.15, 27.98], [-5.88, 0.01, 27.02], [-4.62, 2.15, 26.07], [-7.14, 2.15, 25.12], [-5.88, 0.01, 24.19], [-4.61, 2.15, 23.24], [-7.15, 2.15, 22.25], [-5.85, 0.01, 21.42], [-4.6, 2.15, 20.43], [-3.24, 0.01, 19.35]], "relaxed_positions_A": [[-3.8, 2.14, 7.06], [-1.9, 4.28, 6.71], [-3.8, 0.0, 9.04], [-1.9, 2.14, 9.06], [-3.79, 2.14, 11.18], [-1.9, 4.28, 11.17], [-3.83, 4.29, 13.23], [-1.81, 2.14, 13.29], [-3.76, 2.14, 15.16], [-1.99, 4.29, 15.43], [-5.79, 0.01, 18.9], [-2.25, 2.15, 17.68], [-0.01, 2.14, 7.06], [-5.69, 4.28, 6.71], [-0.0, 0.0, 9.04], [-5.69, 2.14, 9.06], [-0.0, 2.14, 11.18], [-5.69, 4.28, 11.17], [-7.57, 4.29, 13.33], [-5.77, 2.14, 13.36], [-0.03, 2.15, 15.62], [-5.76, 0.0, 15.64], [-0.57, 0.01, 17.73], [-5.11, 2.15, 17.46], [-3.42, 0.01, 33.69], [-2.15, 2.15, 32.65], [-0.88, 0.0, 31.91], [-3.4, 0.01, 30.89], [-2.14, 2.15, 29.93], [-0.87, 0.01, 28.98], [-3.4, 0.01, 28.05], [-2.13, 2.15, 27.1], [-0.87, 0.01, 26.15], [-3.4, 0.01, 25.2], [-2.13, 2.15, 24.26], [-0.86, 0.01, 23.35], [-3.37, 0.01, 22.29], [-2.11, 2.15, 21.33], [-0.8, 0.01, 20.57], [-7.34, 2.15, 19.31], [-7.21, 2.15, 33.69], [-5.94, 0.0, 32.65], [-4.67, 2.15, 31.91], [-7.19, 2.15, 30.89], [-5.93, 0.01, 29.93], [-4.66, 2.15, 28.98], [-7.19, 2.15, 28.05], [-5.92, 0.01, 27.1], [-4.66, 2.15, 26.15], [-7.19, 2.15, 25.2], [-5.91, 0.01, 24.28], [-4.63, 2.15, 23.32], [-7.16, 2.15, 22.32], [-5.88, 0.01, 21.47], [-4.63, 2.15, 20.52], [-3.18, 0.01, 19.38]], "largest_force_eV_per_A": 0.035}, "notes_on_the_results": {"warnings": ["The joined cell has rearranged, moving an atom of Pd in PdHg by 2.4 Å, and another search could end elsewhere.", "The crystals have begun to react or mix, and the values include that. These atoms have lost at least half of their shortest bonds to their own crystal, and are bonded to the other: 1 Pd of PdHg (from Hg to W)."]}, "run_times": ["structure search with the learned potential PET-MAD and D3 (56 atoms): 184 s on 16 vCPUs (AMD EPYC).", "r²SCAN+rVV10 relaxation of a slab in our DFT code, 7 runs (24 to 56 atoms): 25 to 222 s each on 16 vCPUs (AMD EPYC, Intel Xeon).", "r²SCAN+rVV10 single point of a slab in our DFT code, 7 runs (24 to 56 atoms): 29 to 183 s each on 16 vCPUs (AMD EPYC, Intel Xeon)."]}